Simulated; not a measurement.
{"formula": "Ba3ThSe7", "space_group": "Imm2", "property": "relaxed structure and ground state", "method": {"name": "optB88-vdW", "program": "VASP 6.6.1", "in_general": "The crystal is relaxed with density functional theory in VASP, a plane-wave PAW code, using optB88-vdW, a nonlocal van der Waals functional, with spin. DFT starts from a learned potential's guess (PET-MAD or PET-OMat) where that lies near the starting structure, and from the starting structure too where the guess goes far. A few collinear magnetic orders are tried wherever a moment survives, and the relaxation keeps the starting symmetry unless such an order lowers it. All this is at 0 K, for perfectly ordered crystals, without zero-point energy, spin–orbit coupling or a Hubbard U. VASP gives the energies, forces and stresses, and our own optimiser moves the atoms and the cell, with the stress corrected for the finite cutoff."}, "notes": ["Thorium has no stable isotope, so this crystal is radioactive."], "values": {"volume_Å3_per_atom": 31.83, "density_g_per_cm3": 5.68, "formation_energy_eV_per_atom": -1.742, "band_gap_eV": 0.74, "least_direct_gap_eV": 0.76, "magnetic_order": "none"}, "structure": {"cell": {"a": 5.845, "b": 12.52, "c": 9.569}, "sites": [["Ba", "2a", 0, 0, 0], ["Ba", "4d", 0, 0.2609, 0.2905], ["Th", "2b", 0, 0.5, 0.9065], ["Se", "2a", 0, 0, 0.3493], ["Se", "4c", 0.2917, 0, 0.6978], ["Se", "4d", 0, 0.2658, 0.9467], ["Se", "4d", 0, 0.4028, 0.6111]], "relaxed_in": "optB88-vdW", "starting_structure": "a calculated one from the Materials Project", "before_relaxation": {"space_group": "Imm2", "cell": {"a": 5.867, "b": 12.618, "c": 9.625}, "sites": [["Ba", "2a", 0, 0, 0], ["Ba", "4d", 0, 0.2606, 0.2925], ["Th", "2b", 0, 0.5, 0.9085], ["Se", "2a", 0, 0, 0.35], ["Se", "4c", 0.2969, 0, 0.6985], ["Se", "4d", 0, 0.268, 0.9487], ["Se", "4d", 0, 0.4057, 0.614]]}}, "notes_on_the_results": {"notes": ["Relaxed Ba₃ThSe₇: space group Imm2, 11 atoms in the primitive cell, 31.83 Å³ per atom, 5.68 g/cm³", "Neighbours: Ba1 has 9 Se (5 at 3.34, 2 at 3.36 and 2 at 3.37 Å). Ba2 has 9 Se at 3.29 to 3.96 Å. Th has 8 Se at 2.96 to 3.08 Å. Se1 has 2 Th at 2.97 Å (159° apart) and 3 Ba (2 at 3.31 and 1 at 3.34 Å). Se2 has 1 Se at 2.44 Å, 1 Th at 3.04 Å and 3 Ba (2 at 3.35 and 1 at 3.36 Å). Se3 has 1 Th at 2.96 Å and 4 Ba (1 at 3.29, 2 at 3.30 and 1 at 3.37 Å). Se4 has 1 Se at 2.43 Å, 1 Th at 3.08 Å and 5 Ba (2 at 3.34, 1 at 3.54 and 2 at 3.96 Å).", "Formation energy: −1.742 eV per atom, from bcc Ba (space group Im-3m), fcc Th (space group Fm-3m) and trigonal Se (space group P3_121).", "Magnetism: no moments survive from a start with parallel spins.", "Band gap (optB88-vdW): 0.74 eV, indirect, from a point near k = (0.54, 0, 0) to the zone-boundary point k = (0.5, 0.5, 0). At their nearest, the two edges' k-points lie 0.25 Å⁻¹ apart. The least direct gap is 0.76 eV, at a point near k = (0.5, 0.06, 0). Here k is in the reciprocal axes of the conventional cell."]}, "run_times": {"this_calculation": ["VASP, optB88-vdW single point, 2 runs (11 atoms): 62 s (3×3×3 k-mesh, spin-polarised, light settings) and 1.8 min (72 k-points) on 16 vCPUs.", "The learned potential PET-OMat, finite-difference Hessian to precondition DFT's relaxation, 2 runs (11 atoms): 11 s each on 4 vCPUs (Intel Xeon).", "VASP, optB88-vdW relaxation, 2 runs (11 atoms): 3.0 min (3×3×3 k-mesh, 4 steps) and 3.1 min (72 k-points, 3 steps) on 16 vCPUs (Intel Xeon).", "VASP, optB88-vdW single point with band energies (11 atoms, 72 k-points, bands at 132 k-points): 4.4 min on 16 vCPUs (AMD EPYC).", "Together these used 3.6 vCPU-hours."]}}